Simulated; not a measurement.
{"material": "amorphous Hf₇₄Y₁₅Ti₁₁ oxide", "nominal_atomic_percent": {"Hf": 25.3, "O": 65.81, "Ti": 3.76, "Y": 5.13}, "how_its_cells_were_made": "The learned potential PET-MAD-S 1.6 cooled 6 melts of about 100 atoms (starting temperature 4100 to 4500 K) at 90 to 290 K/ps, with its pressure corrected to DFT's, to 45% of their starting temperature, and then to 300 K in a few ps. VASP, in r²SCAN+rVV10 without spin, then relaxed each glass's atoms and volume at 0 K. Springs kept the hot anions from pairing. So fast a quench leaves more disorder than a real glass has, and the composition may really crystallise or unmix.", "cell": "Number 4 of 6. One cell's values scatter about the glass's.", "atoms_in_the_cell": {"Hf": 25, "O": 64, "Ti": 4, "Y": 4}, "structure": {"method": "A learned potential's quench, last relaxed in r²SCAN+rVV10 by our DFT code.", "cubic_cell_side_angstrom": 10.536, "positions_angstrom": {"Hf": [[4.9, 8.95, 9.42], [3.1, 0.56, 3.04], [9.56, 3.27, 5.17], [3.53, 6.01, 5.64], [3.24, 3.83, 0.64], [2.54, 9.0, 6.82], [5.18, 3.08, 3.49], [0.47, 5.25, 2.53], [0.28, 6.14, 6.24], [5.5, 1.84, 9.97], [5.16, 8.7, 4.78], [6.24, 9.85, 1.69], [2.23, 3.09, 5.1], [7.65, 0.77, 4.93], [1.89, 3.42, 8.28], [8.82, 10.5, 10.3], [10.04, 2.96, 10.27], [0.11, 8.03, 9.06], [1.46, 8.64, 1.38], [7.81, 8.65, 7.1], [5.45, 5.25, 8.74], [7.79, 4.34, 1.98], [8.67, 5.24, 8.56], [4.69, 1.11, 6.43], [5.13, 6.58, 2.18]], "O": [[3.72, 4.35, 4.5], [1.99, 4.84, 6.54], [3.44, 2.23, 9.72], [4.67, 0.05, 0.2], [3.18, 4.87, 9.11], [6.31, 8.04, 3.06], [0.56, 4.64, 4.47], [7.04, 0.69, 0.36], [2.15, 4.42, 2.27], [10.0, 7.37, 4.84], [7.04, 4.44, 7.75], [1.88, 7.33, 5.48], [4.9, 10.19, 3.14], [7.58, 10.26, 3.22], [3.7, 5.95, 0.84], [4.97, 5.29, 6.76], [5.33, 3.84, 10.23], [5.69, 1.62, 8.09], [8.56, 2.0, 6.29], [7.02, 6.54, 9.13], [9.85, 1.27, 1.02], [2.41, 9.13, 3.22], [5.91, 5.0, 3.31], [1.83, 0.28, 1.46], [3.76, 1.84, 4.51], [0.93, 1.74, 8.86], [9.01, 1.53, 9.12], [0.08, 9.37, 0.12], [6.58, 5.74, 1.02], [3.64, 10.08, 5.43], [1.03, 9.79, 5.61], [6.57, 9.23, 8.5], [8.78, 9.89, 5.89], [4.24, 7.83, 6.39], [9.83, 3.82, 1.74], [3.96, 2.35, 1.97], [4.4, 7.08, 8.92], [10.36, 9.61, 3.01], [1.4, 1.72, 3.64], [8.74, 6.38, 2.07], [1.66, 7.12, 8.04], [5.63, 8.13, 0.67], [9.14, 9.45, 8.55], [10.5, 4.3, 8.55], [7.01, 7.46, 5.59], [1.41, 3.61, 10.46], [3.78, 10.12, 8.06], [8.07, 8.84, 1.01], [9.47, 7.14, 7.5], [4.18, 7.01, 3.95], [1.18, 9.66, 8.21], [3.15, 2.44, 6.88], [8.37, 4.12, 10.26], [9.28, 6.76, 10.0], [8.26, 4.29, 4.01], [2.9, 8.62, 10.41], [6.22, 10.12, 5.91], [9.14, 4.92, 6.37], [9.31, 1.66, 3.83], [1.15, 6.92, 0.1], [0.9, 7.21, 2.7], [6.68, 2.72, 2.22], [0.63, 2.55, 6.27], [6.11, 2.19, 5.11]], "Ti": [[7.78, 7.07, 0.41], [2.75, 6.62, 9.75], [10.52, 0.91, 2.7], [0.95, 8.54, 4.31]], "Y": [[6.95, 5.2, 5.61], [8.51, 8.18, 3.4], [2.34, 0.34, 9.79], [10.18, 0.71, 7.3]]}}, "density": {"method": "The volume that VASP's r²SCAN+rVV10 gave after the learned potential's quench.", "known_error": "It was 4% from the measured density (root mean square) in 45 oxide glasses and dense films.", "g_per_cm3": 8.57}, "thermal_conductivity": {"method": "Calculated by the harmonic theory of Allen and Feldman, in r²SCAN+rVV10 without spin, by our plane-wave PAW DFT code. That relaxed the cell's atoms again at its volume, to 0.003 eV/Å, and found its force constants by perturbation theory, at 500 eV and Γ. They were interpolated to 4×4×4 wavevectors, with the long-ranged forces of the Born charges. A mode's diffusivity sums its couplings to the others by the heat flux, and we gave that sum's delta function a Gaussian's standard deviation of 1.2 meV, which is four spacings of the lower half of the modes. The modes have Bose–Einstein statistics, and the structure is frozen at every temperature. Anharmonicity, the long free paths of sound waves, any electrons' heat and a film's interfaces are left out.", "known_error": "It usually reads low, and it failed its check on films. For about 55 bulk oxide glasses at room temperature, it gave a median 0.8 of the measured value, and 0.65 to 1.1 for eight in ten. About a quarter of those were measured as diffusivities, which we multiplied by our own heat capacities. For 19 oxide and nitride films the median was 0.8 too, but that range was 0.5 to 1.6, and it predicted the changes between one laboratory's films no better than assuming none. In–Zn and In–Ga–Zn oxides read 0.45 to 0.75, and no oxide of Hf or Zr could be checked. Other temperatures are nearly unchecked, and the cold values can be much lower still, as Si₃N₄'s was at 100 K.", "at_300_k_w_per_m_k": 0.872, "along_x_y_and_z_at_300_k_w_per_m_k": [0.897, 0.827, 0.892], "by_temperature_w_per_m_k": {"100 K": 0.416, "150 K": 0.583, "200 K": 0.712, "250 K": 0.805, "300 K": 0.872, "400 K": 0.955, "500 K": 1.0, "600 K": 1.03}}, "dielectric_response": {"method": "Perturbation theory in r²SCAN+rVV10 by our DFT code, on a shifted 2×2×2 mesh, with the ions' part from the harmonic modes at Γ. One soft mode can dominate that part in a cell.", "known_error": "These weren't themselves checked against measurements. In 356 oxide cells both constants were a median 2% above those of a method in VASP, whose static constant erred by about 25% against measured oxides. That one was 1.6 to 1.8 times too high for five of nine films with much La or Zr, and only 0.4 to 0.6 of the four highest measured constants, those of Nb₂O₅, SrTa₂O₆, LaLuO₃ and a bismuth borate.", "electronic_dielectric_constant": 4.54, "static_dielectric_constant": 26.1, "mean_born_charges_e": {"Hf": 5.0, "O": -2.5, "Ti": 4.82, "Y": 3.97}}, "notes_on_the_results": {"remarks": ["3 of the 6 melts showed Bragg peaks at first, and ended amorphous only when cooled again, faster."]}, "run_times": ["r²SCAN+rVV10 relaxation, perturbation theory with a field and Allen–Feldman sums in our DFT code (97 atoms): 719 s on 16 vCPUs (AMD EPYC)."]}